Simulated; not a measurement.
{"formula": "C5H5N5O", "space_group": "P2_1/c", "property": "spin–orbit splittings at the band edges", "method": {"name": "r²SCAN with spin–orbit coupling", "program": "dft", "known_error": "In our tests on 11 semiconductors with no atom heavier than tellurium, r²SCAN's split-off energies were typically 5% under the measured ones (in Carrier and Wei, arXiv:cond-mat/0403409), while its gaps are usually too narrow, and its spin splittings have had only one test against measurement (Sakano et al., arXiv:1205.3005)."}, "notes": ["The bands, and so the gap, were made self-consistent with spin–orbit coupling, with no atom moved.", "The crystal has an inversion, which with time reversal keeps every level twofold, so no band's spins are split.", "Coordinates of k are in the reciprocal axes of the conventional cell.", "The remaining notes are on the crystal's structure and ground state.", "In a crystal of molecules, the gap in r²SCAN+rVV10 was typically 35 to 45% narrower than by G₀W₀ in our tests."], "structure": {"cell": {"a": 3.489, "b": 9.656, "c": 16.269, "beta": 97.06}, "sites": [["C", "4e", 0.0621, 0.1658, 0.2521], ["C", "4e", 0.2101, 0.2168, 0.6406], ["C", "4e", 0.251, 0.0316, 0.1361], ["C", "4e", 0.2881, 0.1618, 0.0993], ["C", "4e", 0.3604, 0.1585, 0.5223], ["H", "4e", 0.07, 0.5501, 0.7423], ["H", "4e", 0.1175, 0.5668, 0.1466], ["H", "4e", 0.1389, 0.7488, 0.1483], ["H", "4e", 0.4201, 0.0996, 0.4688], ["H", "4e", 0.4717, 0.1425, 0.9769], ["O", "4e", 0.3087, 0.5849, 0.6065], ["N", "4e", 0.0458, 0.6587, 0.172], ["N", "4e", 0.1, 0.2115, 0.7171], ["N", "4e", 0.1343, 0.0431, 0.2142], ["N", "4e", 0.2578, 0.1046, 0.5917], ["N", "4e", 0.3826, 0.2027, 0.0234]], "relaxed_in": "r²SCAN+rVV10", "starting_structure": "a measured one from the Crystallography Open Database"}, "values": {"r²SCAN_gap_without_the_coupling_eV": 3.16, "r²SCAN_gap_with_the_coupling_eV": 3.16, "valence_top_at": "zone-boundary point k = (0.5, 0, 0)", "conduction_bottom_at": "zone-boundary point k = (0.5, 0, 0)", "valence_spin_splitting_meV": 0, "valence_spin_splitting_coefficient_α_eV_Å": 0, "conduction_spin_splitting_meV": 0, "conduction_spin_splitting_coefficient_α_eV_Å": 0}, "ground_state": {"method": "r²SCAN+rVV10", "program": "dft", "energy_above_hull_meV_per_atom": 75, "magnetic_order": "none"}, "notes_on_the_results": {"notes": ["Without the coupling, neither edge is a threefold level that lies clear of the other bands, so no split-off energy is given."]}, "run_times": {"this_property": ["r²SCAN single point, 2 runs (64 atoms): 9 s (20 k-points) and 23 s (72 k-points) on 16 vCPUs (Intel Xeon).", "r²SCAN single point with band energies, 2 runs (64 atoms, 20 k-points): 9 s (bands at 5 k-points) and 22 s (bands at 53 k-points) on 16 vCPUs (Intel Xeon).", "r²SCAN+SOC single point with band energies (64 atoms, 20 k-points, with a search for the band edges over many further k-points): 33 s on 16 vCPUs (Intel Xeon).", "Together these used 26 vCPU-minutes."]}}